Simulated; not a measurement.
{"formula": "Ba2Ir2Ga5", "space_group": "P4/mmm", "property": "plasma frequency and Fermi velocity", "method": {"name": "r²SCAN", "program": "The DFT code and BoltzTraP2 26.3.1", "known_error": "In our tests on 28 metals, its plasma frequencies missed the measured ones by 13% in the median and were mostly too high, most of all in the magnets Fe and FeSn, at 1.7 and 2.6 times the measured."}, "notes": ["BoltzTraP2 interpolated the bands from 1470 irreducible k-points. The sums over the Fermi surface are at 300 K, without spin–orbit coupling. The plasma frequency is Drude's, unscreened. All electrons are taken to have one mean free path λ, which isn't calculated. Correlations that make electrons heavier are left out."], "structure": {"cell": {"a": 4.749, "c": 10.38}, "sites": [["Ba", "1a", 0, 0, 0], ["Ba", "1b", 0, 0, 0.5], ["Ir", "2h", 0.5, 0.5, 0.2247], ["Ga", "1c", 0.5, 0.5, 0], ["Ga", "4i", 0, 0.5, 0.2555]], "relaxed_in": "r²SCAN", "starting_structure": "a calculated one from the Alexandria database"}, "values": {"plasma_frequency_eV": 2.72, "rms_fermi_velocity_1e5_m_per_s": 3.78, "resistivity_times_mean_free_path_1e-16_ohm_m2": 29.0, "lowest_plasma_frequency_eV": 1.61, "highest_plasma_frequency_eV": 3.13, "resistivity_times_mean_free_path_along_best_axis_1e-16_ohm_m2": 23.6, "resistivity_times_mean_free_path_along_worst_axis_1e-16_ohm_m2": 53.6}, "ground_state": {"method": "r²SCAN", "program": "dft", "energy_above_hull_meV_per_atom": 56, "magnetic_order": "none"}, "notes_on_the_results": {"notes": ["The plasma frequency is 3.13 eV in the ab plane and 1.61 along c, with a root mean square of 2.72. On their own k-mesh, these sums have 0.52 states per eV and atom at the Fermi level.", "The resistivity times λ is 23.6 × 10⁻¹⁶ Ω m² in the ab plane and 53.6 along c, with a harmonic mean of 29.0."]}, "run_times": {"this_property": ["r²SCAN single point with band energies (9 atoms, 196 k-points, bands at 40 k-points): 19 s on 4 vCPUs (AMD EPYC).", "r²SCAN single point with band energies, 8 runs (9 atoms, 196 k-points): from 10 s (bands at 228 k-points) to 36 s (bands at 1,470 k-points) on 16 vCPUs (AMD EPYC), summing to 2.3 min.", "BoltzTraP2, band interpolation and Boltzmann transport, 5 runs (9 atoms, 3 bands): from 3 s (40 irreducible k-points) to 21 s (1,470 irreducible k-points) on 4 vCPUs (AMD EPYC), summing to 35 s.", "Together these used 40 vCPU-minutes."]}}